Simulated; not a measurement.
{"formula": "Ga2O3", "space_group": "R-3c", "property": "a dopant's or impurity's charge states, levels and formation energy", "of": {"defect": "Zr on Ga's site"}, "series": ["Guests on Ga's site in Ga2O3 (R-3c)", "Zr on Ga's site in different crystals"], "results": {"r²SCAN": {"method": {"name": "r²SCAN supercell at one k-point, searched from several starting structures in PBEsol, corrected for its size, and set against HSE06's band edges, with the energies of the states that are stable or nearly so from a larger supercell of 190 atoms", "program": "VASP 6.6.1 for the supercells and the alignment of the band edges, and our DFT code for the host's permittivities, gap in HSE06 and competing phases, with our own scripts for the search, the relaxations and the size correction", "known_error": "As it's run here, against 33 measured levels of 4d and 5d metals on a site (21 in Si or Ge), this method was 0.18 eV off on average, or 14% of the gap (35% at worst), and mostly too high, where guessing mid-gap is 26% off. Any that it didn't find in the gap (5) count as at its edge. That passed our mark. As it's run here, 16 levels of single donors were 0.12 eV from measured ones on average, or 39% of their mean depth. It gave no value for 4 more, which may be the harder ones. The tests of the method as it's run here weren't blind: the calculation, and our rules for which values count, were refined after results on those cases had been seen, though nothing was fitted to them. With earlier builds and no larger supercell, a blind test missed our pass mark on 20 donors, whose depths were 0.15 eV from measured ones on average (75% of the mean depth). Formation energies were checked only for 8 interstitial 3d metals in Si, and were 0.43 eV (16%) from measured ones on average, and mostly too low.", "formation_energies": "They are VASP's, all lowered by 0.01 eV, which is our DFT code's difference from it on single points at a charge of +1, each with its own elements. That is because VASP's PAW files here are lighter."}, "values": {"host_band_gap_in_HSE06_eV": 4.64, "stable_charges": [1, 0], "transition_levels": [{"charges": "+1/0", "rests_on": "a hydrogen-like model with r²SCAN's band mass", "above_valence_band_eV": 4.62, "below_conduction_band_eV": 0.02, "kind": "shallow donor"}], "formation_energy_with_fermi_level_at_valence_band_top_eV": {"+1": -2.41, "0": 2.21}, "formation_energy_with_fermi_level_in_mid_gap_eV": -0.09, "growth_for_these_energies": {"favours_the_defect": "most", "chemical_potentials_from_elements_at_0_K_eV": {"Zr": -4.57, "Ga": -0.17}, "in_equilibrium_with": ["solid GaO from our own calculations", "solid ZrO₂ from the Materials Project"]}}, "bader_charges": {"method": "Bader's partition of r²SCAN's density in our DFT code, on VASP's structures and spins, in units of e. They are usually much smaller than formal charges.", "by_the_cell's_charge": {"+1": {"guest": 2.68, "atom_that_it_replaces": 2.01, "nearest_neighbours": [{"element": "O", "count": 6, "mean_charge": -1.34, "in_the_perfect_crystal": -1.34}]}}}, "second_code": {"method": "Our DFT code repeated the stable states in r²SCAN as single points on VASP's structures and spins, with its own PAW files and its own energies of the elements. It then searched each for a lower electronic state, with the spin free and the atoms held. The structures, the band edges, any change in a larger supercell and any hydrogen-like estimate are taken from the first calculation, so those aren't checked.", "formation_energy_from_the_elements_in_mid_gap": {"VASP_eV": -4.48, "dft_eV": -4.49, "difference_as_percent": -0.3}, "search_by_charge": {"+1": "It found no state more than 0.05 eV lower."}}}, "HSE06": {"method": {"name": "HSE06 supercell at one k-point, with the atoms relaxed from where r²SCAN left them after a search in PBEsol, and corrected for its size, with r²SCAN's changes of energy in a larger supercell of 190 atoms", "program": "Our DFT code, after the semilocal runs in VASP 6.6.1, with our own scripts for the search, the relaxations and the size correction", "known_error": "As it's run here, against 33 measured levels of 4d and 5d metals on a site (21 in Si or Ge), this method was 0.12 eV off on average, or 10% of the gap (32% at worst), and mostly too high, where guessing mid-gap is 26% off. Any that it didn't find in the gap (6) count as at its edge. That passed our mark. As it's run here, 19 levels of single donors were 0.10 eV from measured ones on average, or 32% of their mean depth. It gave no value for 1 more, which may be the harder ones. The tests of the method as it's run here weren't blind: the calculation, and our rules for which values count, were refined after results on those cases had been seen, though nothing was fitted to them. With an earlier build of VASP, no larger supercell and the atoms held, a blind test missed our pass mark on 20 donors, whose depths were 0.13 eV from measured ones on average (59% of the mean depth)."}, "values": {"host_band_gap_eV": 4.64, "stable_charges": [1, 0], "transition_levels": [{"charges": "+1/0", "rests_on": "a hydrogen-like model with r²SCAN's band mass", "above_valence_band_eV": 4.62, "below_conduction_band_eV": 0.02, "kind": "shallow donor"}]}}, "DD-RSH-CAM": {"method": {"name": "DD-RSH-CAM supercell at one k-point, with the atoms relaxed from where r²SCAN left them after a search in PBEsol, and corrected for its size, with r²SCAN's changes of energy in a larger supercell of 190 atoms", "program": "Our DFT code, after the semilocal runs in VASP 6.6.1, with our own scripts for the search, the relaxations and the size correction", "known_error": "As it's run here, against 31 measured levels of 4d and 5d metals on a site (21 in Si or Ge), this method was 0.17 eV off on average, or 13% of the gap (32% at worst), and mostly too high, where guessing mid-gap is 25% off. Any that it didn't find in the gap (6) count as at its edge. That passed our mark. It gave no value for 2 more. As it's run here, 20 levels of single donors were 0.15 eV from measured ones on average, or 50% of their mean depth, and mostly too deep. The tests of the method as it's run here weren't blind: the calculation, and our rules for which values count, were refined after results on those cases had been seen, though nothing was fitted to them. With an earlier build of VASP, no larger supercell and the atoms held, a blind test missed our pass mark on 17 donors, whose depths were 0.19 eV from measured ones on average (79% of the mean depth)."}, "values": {"host_band_gap_eV": 5.89, "stable_charges": [1, 0], "transition_levels": [{"charges": "+1/0", "rests_on": "a hydrogen-like model with r²SCAN's band mass", "above_valence_band_eV": 5.87, "below_conduction_band_eV": 0.02, "kind": "shallow donor"}]}}}, "agreement": "The functionals r²SCAN, HSE06 and DD-RSH-CAM agree that this defect can turn positive (a donor level), and that it is stable at a charge of +1 and 0. A level counts here however deep it is, and needn't dope the crystal. The one level that can be compared is (+1/0): r²SCAN, HSE06 and DD-RSH-CAM make it shallow by the same hydrogen-like model, and differ by under 1% of the gap. These results aren't independent: the hybrids start from r²SCAN's structures and spins, or from each other's, and try no other charge, and r²SCAN takes HSE06's band edges.", "formation_energy_from_the_elements_in_mid_gap": {"about": "The guest comes from its element at 0 K, and any atom that it replaces returns to its own, so no compound limits their chemical potentials. The Fermi level is in the middle of HSE06's gap, and each method has its own lowest charge there. The elements have r²SCAN's structures and magnetic orders in each method, but for weak moments and moves worth under 0.05 eV, and any change that r²SCAN found in a larger supercell is added in each. Unless it's noted otherwise, the r²SCAN and rev-vdW-DF2 values are VASP's, shifted by our DFT code's difference from it on single points in r²SCAN. The HSE06 value comes from the same code and supercells as its levels, with no dispersion forces. The rev-vdW-DF2 value comes from single points in VASP on r²SCAN's structures and spins, at each charge within 0.5 eV of the lowest in r²SCAN. HSE06's and rev-vdW-DF2's formation energies haven't been checked against measurements. HSE06's value rests on elemental Zr, and a hybrid is poorly suited to a metal with partly filled d bands.", "r²SCAN": {"program": "VASP, shifted towards our DFT code", "charge": 1, "energy_eV": -4.49}, "HSE06": {"program": "our DFT code", "charge": 1, "energy_eV": -4.56, "by_charge_with_fermi_level_at_valence_band_top_eV": {"+1": -6.88}}, "rev-vdW-DF2": {"program": "VASP, shifted towards our DFT code", "charge": 1, "energy_eV": -4.24}, "agreement": {"on_the_sign": "they agree", "spread_eV": 0.32, "spread_as_percent_of_the_mean_size": 7}}, "explaining_quantities": {"about": "These are for the first supercell, and the charges that came out stable, except those whose energy is only an estimate. Each functional relaxes from the last one's structure, and stops once it's predicted to gain under 8 meV more (16 in r²SCAN, after its first step), so distances may be a few hundredths of an Å off its own minimum, or still the last one's. One k-point can split bonds that should be equal, by as much as 6% for a soft centre in a narrow gap, and so a splitting of that size doesn't show a real distortion. A guest's move off its site may be false too. Orbitals are Kohn–Sham ones at the supercell's one k-point, which misses the band edges, and count from that functional's own valence-band top with no correction for the cell's charge, so they aren't transition levels. The nearest atoms needn't all be bonded.", "host_band_edges_on_r²SCAN's_structure_with_the_mean_potentials_aligned": {"r²SCAN": {"valence_band_top_eV": 0.0, "conduction_band_bottom_eV": 3.54}, "HSE06": {"valence_band_top_eV": -0.8, "conduction_band_bottom_eV": 3.83}}, "host_static_permittivity_in_r²SCAN_principal_values": [12.3, 12.3, 18.1], "r²SCAN": {"moments_and_shares": "within VASP's atomic spheres", "nearest_atoms_of_the_replaced_atom_Å": {"O": [1.93, 1.93, 1.93, 2.07, 2.07, 2.07]}, "by_charge": {"+1": {"nearest_atoms_Å": {"O": [2.01, 2.01, 2.01, 2.17, 2.17, 2.17]}, "guest_off_its_site_Å": 0.06, "largest_move_of_a_host_atom_Å": 0.12, "the_cell's_moment_μB": 0, "highest_filled_orbital": {"eV": -0.14, "percent_on_the_guest": 0}, "lowest_empty_orbital": {"eV": 4.74, "percent_on_the_guest": 1}}}}, "HSE06": {"moments_and_shares": "Hirshfeld's and Voronoi's, in our DFT code", "nearest_atoms_of_the_replaced_atom_Å": {"O": [1.93, 1.93, 1.93, 2.07, 2.07, 2.07]}, "by_charge": {"+1": {"nearest_atoms_Å": {"O": [2.0, 2.0, 2.0, 2.15, 2.15, 2.15]}, "guest_off_its_site_Å": 0.05, "largest_move_of_a_host_atom_Å": 0.1, "the_cell's_moment_μB": 0, "highest_filled_orbital": {"eV": -0.16, "percent_on_the_guest": 0}, "lowest_empty_orbital": {"eV": 5.85, "percent_on_the_guest": 1}}}}, "DD-RSH-CAM": {"moments_and_shares": "Hirshfeld's and Voronoi's, in our DFT code", "nearest_atoms_of_the_replaced_atom_Å": {"O": [1.93, 1.93, 1.93, 2.07, 2.07, 2.07]}, "by_charge": {"+1": {"nearest_atoms_Å": {"O": [2.0, 2.0, 2.0, 2.15, 2.15, 2.15]}, "guest_off_its_site_Å": 0.05, "largest_move_of_a_host_atom_Å": 0.1, "the_cell's_moment_μB": 0, "highest_filled_orbital": {"eV": -0.17, "percent_on_the_guest": 0}, "lowest_empty_orbital": {"eV": 7.18, "percent_on_the_guest": 1}}}}}, "structure": {"host": {"relaxed_in": "r²SCAN", "relaxed_by": "our DFT code", "cell": {"a": 4.986, "c": 13.444}, "sites": [["Ga", "12c", 0, 0, 0.1446], ["O", "18e", 0.3036, 0, 0.25]], "starting_structure": "a measured one from the Crystallography Open Database"}, "defect_in_r²SCAN": {"supercell_vectors_Å": [[-4.986, -8.635, 0.0], [-9.971, 0.0, 0.0], [-4.986, -2.878, -8.962]], "the_16_nearest_atoms_from_the_guest_by_charge_Å": {"+1": [["O", 0.83, -1.65, -0.78], ["O", -1.85, 0.11, -0.79], ["O", 1.02, 1.55, -0.78], ["O", 1.55, 0.04, 1.52], ["O", -0.74, -1.36, 1.52], ["O", -0.81, 1.32, 1.52], ["Ga", 0.0, 0.0, 2.96], ["Ga", 0.0, -2.96, 0.68], ["Ga", -2.56, 1.48, 0.68], ["Ga", 2.56, 1.48, 0.68], ["O", -1.5, -2.87, -0.75], ["O", 3.23, 0.14, -0.75], ["O", -1.73, 2.73, -0.75], ["Ga", -2.53, -1.48, -1.63], ["Ga", 2.55, -1.45, -1.63], ["Ga", -0.02, 2.94, -1.63]]}}}, "notes": {"on all the methods": ["Charges from +1 to −1 were calculated, in a supercell of 80 atoms whose images lie 10.0 Å apart. There, at one mean-value k-point, away from Γ, VASP relaxed 18 defect structures with PBEsol, and then, with r²SCAN, the best at each charge that the defect held. A relaxation stops, often at its first step in the second functional, once it is predicted to gain under 4 meV more in the first or 8 meV in the second (16 after its first step), and that gain is counted. One that runs out of steps may have up to 50 meV left. The size correction (after Kumagai and Oba) uses a static permittivity of 12.3 to 18.1 by axis. Of the structures in PBEsol, 4 began from random distortions, at a charge of +1. Where PBEsol left other forms near the best there, the lowest few were relaxed in r²SCAN too. Last, one in PBEsol began from the best structure of a nearby charge. That stage found no clearly lower state that is counted.", "Only the nearest neighbours are listed, so longer bonds may be left out.", "Every value leaves out spin–orbit coupling, which in r²SCAN hardly changes the host's gap.", "The host was relaxed with its symmetry kept. On a coarser k-mesh that both codes took, VASP's gap with the supercell's PAW files differs from our DFT code's in HSE06 by −0.019 eV (−0.4%), and in DD-RSH-CAM by −0.041 eV (−0.7%). The conduction-band bottom is set by our DFT code's gap, so depths below it from VASP's cells would change by as much against VASP's own.", "DD-RSH-CAM's share of exact exchange comes from the electronic permittivity in r²SCAN, and wasn't made self-consistent. Fitted to the screening in the random-phase approximation on r²SCAN's bands, its inverse range is 1.53 Å⁻¹.", "The search can still miss a lower structure. In 91 settled defects of a random sample, twelve further random starting structures at each charge that they held lowered the least energy at some Fermi level by over 0.1 eV in 11, in r²SCAN's first supercell. The median of those falls was 0.4 eV (17% of the gap), and the largest 1.9 eV. Counting unstable charges too, 27 of 424 states fell by over 0.1 eV. This record's values include no such further random structures.", "To scale any error here, 0.1 eV is 2.2% of this crystal's gap in HSE06. The tests and other runs of ours that the methods' notes cite mostly used earlier builds of the programs."], "on r²SCAN": ["Aligned by the mean electrostatic potential, HSE06's valence-band top lies 0.80 eV below r²SCAN's, and its conduction-band bottom 0.29 eV above r²SCAN's, whose gap is 3.54 eV with the supercell's settings. Unless it is said below, a deep level stays put while those edges move, so its depth changes by that edge's shift.", "With r²SCAN, VASP also relaxed the states that are stable or nearly so in a larger supercell, of 190 atoms whose images lie 13.3 Å apart, and corrected them likewise. That changed their energies by +0.02 eV at +1. The results include those changes, while the structures are the first cell's. Any other charge takes the change of the nearest one that was repeated. Counting from the valence-band top, the first cell alone gave (+1/0) shallow, about 0.018 eV from the conduction-band bottom by a hydrogen-like model.", "The level (+1/0) is shallow: no deeper state of its electron was found by a search that began in PBEsol, and a hydrogen-like model with a calculated band mass of 0.26 free-electron masses binds it by roughly 0.018 eV.", "At a charge of +1, it has 6 O at 2.01 to 2.17 Å, where Ga had 6 O at 1.93 to 2.07 Å.", "Where Zr has a partly filled d or f shell, its levels are less sure, since r²SCAN misplaces such a shell. At a charge of −1 the extra electrons spread widely from each of the search's usual starting structures that settled in PBEsol, whose conduction band lies too low. So four distorted starting structures were relaxed again at a k-point where that band lies 0.93 eV higher. The lowest structure that kept those electrons localised was relaxed in r²SCAN at the usual k-point, and kept them there too.", "With the Fermi level at the valence-band top, the formation energy is 8.84 eV at a charge of −1. By these runs that charge is never stable, and in a larger cell the defect may not keep it.", "O₂ is taken as no richer than at 1000 K and 1 bar, and all else is at 0 K. With the Fermi level less than 2.41 eV above the valence-band top its energy is below zero, so it would form until it had pushed the Fermi level back.", "HSE06 often makes so wide a gap too narrow, by a few tenths of an eV or, in the widest, by over 2 eV, so levels may lie further from one edge or both than is given, and one just inside the true gap may be missed. The edges' error also passes into the formation energies of charged states, and of those with a shallow or localised carrier.", "The chemical potentials rest on energies at 0 K in r²SCAN, by our DFT code, of the elements, the host and any competing phases, each relaxed within its symmetry and searched for lower magnetic states in small cells. Those phases were picked from lists of known and predicted crystals by earlier calculations and learned potentials' estimates, so one may have been missed. Unmeasured cells that seem to be only the host with a little of the guest weren't counted.", "The potentials depend on a compound of which our lists have no measured structure. If it isn't really so stable, the defect would usually cost less.", "By these energies, which may misrank them, this crystal lies at least 17 meV per atom above another form of its formula. Competing phases that are at least four fifths that formula were raised by as much for that part of their atoms, or that difference would count many times over."], "on HSE06": ["Our DFT code then relaxed the perfect cell and three of the defect's structures in HSE06, on the same lattice. The perfect cell's atoms hardly moved. The valence-band top and the gap of 4.64 eV are HSE06's by our DFT code for the crystal's own cell, whose atoms were relaxed likewise, but on a k-mesh and with its symmetry kept. That hardly changed the gap.", "At each structure's end our DFT code searched for a lower electronic state, with the net spin free. The atoms were held in that search, so it can miss a state that is lower only once they have moved. For the states that count it found none more than 0.03 eV lower.", "With r²SCAN, VASP also relaxed the states that are stable or nearly so in a larger supercell, of 190 atoms whose images lie 13.3 Å apart, and corrected them likewise. That changed their energies by +0.02 eV at +1. HSE06 wasn't run in that cell, and its energies at those charges are given the same changes. Any other charge takes the change of the nearest one that was repeated.", "As the Fermi level rises through the gap, the defect's charge goes from +1 to 0. (+1/0) is shallow: no deeper state of its electron was found, and a hydrogen-like model with a calculated band mass of 0.26 free-electron masses binds it by roughly 0.018 eV. No negative state was found to be stable in the gap.", "Counting from the valence-band top, the study from r²SCAN's energies, in the same gap, has (+1/0) shallow, about 0.018 eV from the conduction-band bottom by a hydrogen-like model.", "At a charge of +1, it has 6 O at 2.00 to 2.15 Å, where Ga had 6 O at 1.93 to 2.07 Å.", "In HSE06 some of the charge is in a band at a charge of 0, so that state is left out.", "The defect's own relaxation in HSE06 gained 0.02 eV at +1 and 0.02 eV at −1.", "Where Zr has a partly filled d or f shell, its levels are less sure, since its starting structures and spins come from semilocal functionals, and a hybrid too can misplace such a shell. At a charge of −1 the extra electrons spread widely from each of the search's usual starting structures that settled in PBEsol, whose conduction band lies too low. So four distorted starting structures were relaxed again at a k-point where that band lies 0.93 eV higher. The lowest structure that kept those electrons localised was relaxed in r²SCAN at the usual k-point, and kept them there too.", "These further numbers aren't settled. A state at a charge of 0 isn't counted, since some of the charge is in a band. If it is counted, then by HSE06's own states, at +1, 0 and −1, (+1/0) lies 0.95 eV inside the conduction band. The energy of so spread an electron depends on the cell. At its one k-point, the perfect crystal's lowest empty level lies 1.18 eV above the conduction-band bottom, and the electron gains up to 0.17 eV by exchange with itself.", "A shallow level's depth isn't the hybrid's own, since the model takes the mass and permittivity that the study in r²SCAN used. HSE06 often makes so wide a gap too narrow, by a few tenths of an eV or, in the widest, by over 2 eV, so levels may lie further from one edge or both than is given, and one just inside the true gap may be missed."], "on DD-RSH-CAM": ["Our DFT code then relaxed the perfect cell and three of the defect's structures in DD-RSH-CAM, on the same lattice. The perfect cell's atoms moved by up to 0.01 Å, which gained 0.00 eV, and the defect's structures were given the same moves beforehand. The valence-band top and the gap of 5.89 eV are DD-RSH-CAM's by our DFT code for the crystal's own cell, whose atoms were relaxed likewise, but on a k-mesh and with its symmetry kept. That hardly changed the gap. DD-RSH-CAM's share of exact exchange falls from 100% at short range to 25% at long range, which is the inverse of the crystal's electronic permittivity, and is half way between at 0.3 Å.", "At each structure's end our DFT code searched for a lower electronic state, with the net spin free. The atoms were held in that search, so it can miss a state that is lower only once they have moved. For the states that count it found none more than 0.03 eV lower.", "With r²SCAN, VASP also relaxed the states that are stable or nearly so in a larger supercell, of 190 atoms whose images lie 13.3 Å apart, and corrected them likewise. That changed their energies by +0.02 eV at +1. DD-RSH-CAM wasn't run in that cell, and its energies at those charges are given the same changes. Any other charge takes the change of the nearest one that was repeated.", "As the Fermi level rises through the gap, the defect's charge goes from +1 to 0. (+1/0) is shallow: no deeper state of its electron was found, and a hydrogen-like model with a calculated band mass of 0.26 free-electron masses binds it by roughly 0.018 eV. No negative state was found to be stable in the gap.", "Counting from the valence-band top, the study from r²SCAN's energies, in HSE06's gap of 4.6 eV, has (+1/0) shallow, about 0.018 eV from the conduction-band bottom by a hydrogen-like model.", "At a charge of +1, it has 6 O at 2.00 to 2.15 Å, where Ga had 6 O at 1.93 to 2.07 Å.", "In DD-RSH-CAM some of the charge is in a band at a charge of 0, so that state is left out.", "The defect's own relaxation in DD-RSH-CAM gained 0.03 eV at +1 and 0.04 eV at −1.", "Where Zr has a partly filled d or f shell, its levels are less sure, since its starting structures and spins come from semilocal functionals, and a hybrid too can misplace such a shell. At a charge of −1 the extra electrons spread widely from each of the search's usual starting structures that settled in PBEsol, whose conduction band lies too low. So four distorted starting structures were relaxed again at a k-point where that band lies 0.93 eV higher. The lowest structure that kept those electrons localised was relaxed in r²SCAN at the usual k-point, and kept them there too.", "These further numbers aren't settled. A state at a charge of 0 isn't counted, since some of the charge is in a band. If it is counted, then by DD-RSH-CAM's own states, at +1, 0 and −1, (+1/0) lies 0.68 eV inside the conduction band. The energy of so spread an electron depends on the cell. At its one k-point, the perfect crystal's lowest empty level lies 1.25 eV above the conduction-band bottom, and the electron gains up to 0.48 eV by exchange with itself.", "A shallow level's depth isn't the hybrid's own, since the model takes the mass and permittivity that the study in r²SCAN used. In our tests on oxides of Zn, Cd or main-group metals, DD-RSH-CAM's gap was usually wider than the measured one, in nine of them by 0.7 eV on average. So this gap may be too wide, and levels may lie nearer one edge or both than is given."]}, "run_times": ["HSE06 single point, with a search for lower states, in our DFT code (80 atoms): 212 s on 8 vCPUs (AMD EPYC).", "HSE06 relaxation, with a search for lower states, in our DFT code (80 atoms): 111 s on 8 vCPUs (AMD EPYC).", "HSE06 band edges of the host in our DFT code (10 atoms): 11 s on 16 vCPUs (AMD EPYC).", "HSE06 relaxation of the host's own cell in our DFT code (10 atoms): 19 s on 8 vCPUs (AMD EPYC).", "HSE06 relaxation, with a search for lower states, in our DFT code, 3 runs (80 atoms): 14 to 17 s each on one H200.", "DD-RSH-CAM single point, with a search for lower states, in our DFT code (80 atoms): 341 s on 8 vCPUs (AMD EPYC).", "DD-RSH-CAM relaxation, with a search for lower states, in our DFT code (80 atoms): 235 s on 8 vCPUs (AMD EPYC).", "DD-RSH-CAM band edges of the host in our DFT code (10 atoms): 16 s on 16 vCPUs (AMD EPYC).", "DD-RSH-CAM relaxation of the host's own cell in our DFT code (10 atoms): 51 s on 8 vCPUs (AMD EPYC).", "DD-RSH-CAM band edges of the host in our DFT code (10 atoms): 34 s on 8 vCPUs (AMD EPYC).", "DD-RSH-CAM relaxation, with a search for lower states, in our DFT code, 3 runs (80 atoms): 22 to 35 s each on one H200.", "HSE06 single point of a reference in our DFT code, 2 runs (2 to 4 atoms): 37 to 41 s each on 8 vCPUs (AMD EPYC).", "r²SCAN single point, with a search for lower states, in our DFT code, 2 runs (80 atoms): 33 to 88 s each on 8 vCPUs (AMD EPYC, Intel Xeon).", "r²SCAN single point of a reference in our DFT code, 2 runs (2 to 4 atoms): 4 to 8 s each on 8 vCPUs (AMD EPYC)."]}